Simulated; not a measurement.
{"material": "amorphous SiO₂/largely crystalline HfO₂ with an oxide layer of 75% Nb and 25% Lu", "family": "dipole layers between amorphous silica and largely crystalline hafnia", "design": {"dopant": "Lu", "codopant": "Nb", "share": 75}, "added_cations_1e14_per_cm2": {"Lu": 1.81, "Nb": 5.44}, "method": "Learned potentials made this structure. NEP89 quenched the two films, and PET-MAD relaxed them, and then, with every mass set to 25 u, melted the middle of the stack at 5000 K, held it at 3200 K for 4.5 ps, cooled it to 1400 K in 9 ps and then to 100 K, and relaxed it. r²SCAN at 500 eV (PAW, Γ point, dipole correction) then relaxed it for up to 12 steps, towards 0.12 eV/Å. Atoms tagged 0 stayed where the potentials put them, and those tagged 2 moved as one body. The undoped stacks' and crystalline oxides' values were calculated beforehand in the DFT code, with the same PAW files. A threshold shift is the vacuum step of a blank, which is the same stack with a layer of HfO₂, less this stack's.", "check_against_measurements": "This method missed its check: for six elements, differences between mean shifts were 0.32 V off, where 0.25 was allowed and predicting no change gives 0.44. That supports a large change's direction, and not its size. The other quantities are unchecked. No measured shift was compared for Lu. No measured shift was compared for Nb.", "limits": "There is no silicon channel, gate metal or fixed charge, and the layer was put at the interface by hand. The potentials have no explicit long-range electrostatics. PET-MAD's energies favour large dipoles more than r²SCAN's do, so it probably exaggerates differences between layers. The slab's free faces can set its gap. The melt's height is fixed by an assumed volume for each oxide, which the added thickness mostly repeats.", "note": "This is one small glass. Its step scatters from glass to glass by 0.6 to 1.2 V, depending on the layer, so only the mean of many is a prediction. A state's shares are as the DFT code divides it among the atoms, and another division would give other shares.", "zero_of_the_shifts": "The blank only adds HfO₂ to HfO₂, which should shift nothing, yet its vacuum step lies 0.26 ± 0.05 V from that of the stack with no layer, for an unknown cause. So the zero of these shifts is unsure by about that much, and those from the blank were mostly more negative than the measured ones. This layer's mean shift is negative from the blank and positive from the stack with no layer, so the calculation doesn't show which way it moves a threshold.", "threshold_shift_of_all_cells_V": {"mean": -0.07, "standard_error": 0.066, "cells": 128, "mean_from_the_stack_with_no_layer": 0.194}, "r2SCAN": {"vacuum_step_hafnia_less_silica_eV": -0.125, "slab_gap_eV": 3.557, "highest_filled_state_shares": {"Si": 0.0, "O": 0.95, "Hf": 0.04, "Nb": 0.0, "Lu": 0.0}, "lowest_empty_state_shares": {"Si": 0.03, "O": 0.34, "Hf": 0.03, "Nb": 0.61, "Lu": 0.0}, "threshold_shift_V": -1.123, "largest_force_left_eV_per_angstrom": 0.116, "dopants": {"Lu": {"effective_coordination_number": 4.57, "oxygen_bond_angstrom": 2.17, "share_of_its_oxygens_on_Si": 0.45, "share_of_its_oxygens_on_Hf": 0.18}, "Nb": {"effective_coordination_number": 4.79, "oxygen_bond_angstrom": 1.924, "share_of_its_oxygens_on_Si": 0.25, "share_of_its_oxygens_on_Hf": 0.57}}, "Si_O_Si_bridges": 44, "oxygens_on_one_Si": 9, "O_O_bonds": 0}, "structure_from_the_learned_potentials": {"cell_angstrom": [10.5, 10.5, 30.0], "elements": "Si O O O O O O Si O Si O O Si O Si Si O O O O O O O Si O Si Si Si O Si O O Si O Si O O O Si Si O O O O O O Si Si O O O O O O Si Si O O O O O Si Si O O O O Si O Si O Si Hf O O Hf O O Hf Hf Hf O O Hf O O Hf O O O O O O Hf Hf O O Hf O O O O O O O O Hf O O Hf O O Hf Hf O O Hf O O O O O O Hf O Hf O O O Hf O O O Hf Hf Hf Hf O O O O O Hf Hf Nb Lu O Nb Nb O O O Nb O O Lu O O O Nb Nb O O O O O O O O O", "tags": "11101010101011101001100101010110001111101001011000011100110100110100000121111222111222112121221211121112111222122122121122212111121221212121222211111111111111111111111111", "positions_angstrom": [[7.14, 3.184, 13.777], [1.577, 8.619, 9.705], [0.275, 5.339, 13.408], [4.388, 4.452, 6.327], [9.935, 6.8, 11.499], [7.135, 4.186, 6.26], [8.532, 7.484, 17.04], [8.097, 5.47, 6.635], [0.968, 1.966, 11.872], [2.338, 1.19, 6.071], [3.384, 2.038, 13.032], [5.652, 2.505, 7.704], [5.575, 7.372, 9.899], [6.945, 6.481, 10.176], [9.39, 5.346, 14.282], [0.326, 8.301, 8.696], [6.635, 2.904, 12.231], [5.387, 7.601, 8.305], [7.51, 8.94, 7.238], [6.157, 7.528, 12.949], [1.86, 5.636, 11.23], [2.685, 3.723, 8.039], [7.8, 0.941, 7.829], [10.477, 2.684, 10.76], [9.202, 10.196, 5.683], [2.634, 1.597, 11.718], [0.176, 9.542, 6.014], [0.354, 5.511, 11.811], [9.549, 5.746, 5.934], [1.742, 9.136, 11.242], [9.486, 8.394, 9.593], [5.148, 8.707, 6.043], [6.307, 1.23, 8.476], [0.181, 9.492, 7.628], [9.48, 8.308, 11.204], [3.757, 5.905, 12.986], [6.206, 10.193, 13.089], [4.246, 6.616, 10.474], [7.338, 5.149, 9.332], [5.132, 10.328, 6.299], [8.124, 1.746, 13.811], [1.743, 5.409, 6.099], [5.978, 4.854, 8.541], [7.76, 3.863, 10.16], [0.517, 6.892, 7.906], [3.088, 2.112, 10.184], [3.128, 6.543, 11.633], [0.481, 6.482, 6.332], [0.49, 7.967, 5.546], [2.345, 2.781, 5.614], [3.814, 0.568, 5.754], [5.749, 8.759, 10.737], [10.235, 4.232, 11.07], [9.04, 1.903, 11.136], [2.765, 4.144, 6.469], [6.256, 7.944, 6.974], [6.552, 1.47, 10.051], [8.637, 6.808, 14.143], [8.501, 5.274, 8.211], [2.543, 10.482, 11.486], [6.557, 0.323, 5.636], [7.849, 10.387, 6.567], [6.532, 8.952, 12.17], [8.119, 8.852, 11.79], [1.267, 0.123, 5.442], [0.689, 2.504, 9.341], [5.297, 0.058, 7.925], [2.272, 2.344, 8.784], [1.971, 1.234, 7.655], [5.749, 4.013, 7.15], [7.004, 6.656, 6.355], [7.462, 2.495, 10.934], [10.089, 2.16, 24.123], [4.309, 3.33, 17.077], [7.195, 3.937, 20.844], [0.74, 5.601, 20.482], [7.291, 7.366, 20.785], [3.691, 3.909, 24.55], [2.249, 7.408, 23.028], [4.84, 5.657, 24.116], [0.599, 5.24, 17.198], [2.084, 8.984, 18.875], [4.786, 7.011, 15.566], [10.087, 5.659, 24.132], [6.089, 5.658, 22.531], [6.131, 0.407, 24.497], [6.206, 1.95, 20.411], [2.023, 3.961, 20.97], [8.94, 7.41, 24.558], [5.021, 0.438, 19.92], [8.943, 0.416, 24.558], [1.949, 0.399, 20.953], [8.94, 3.908, 24.553], [4.838, 9.155, 24.122], [0.707, 9.271, 20.362], [0.839, 9.153, 22.546], [0.176, 9.334, 11.813], [8.638, 7.435, 19.148], [2.071, 7.307, 20.858], [0.882, 3.911, 24.496], [10.031, 3.761, 20.523], [6.22, 2.35, 14.884], [1.209, 7.168, 17.063], [3.367, 9.156, 22.734], [10.021, 8.97, 18.605], [10.098, 0.64, 20.036], [3.386, 7.312, 19.272], [8.618, 2.161, 22.734], [0.883, 0.409, 24.496], [7.504, 7.41, 23.024], [10.05, 3.275, 17.743], [3.691, 7.407, 24.549], [10.09, 9.159, 24.133], [6.026, 5.712, 20.362], [8.617, 9.162, 22.747], [3.363, 5.658, 22.733], [0.995, 2.146, 20.435], [0.846, 2.158, 22.541], [4.73, 3.311, 19.93], [7.304, 0.315, 20.998], [0.837, 5.662, 22.544], [3.37, 2.156, 22.74], [6.132, 3.914, 24.496], [8.642, 3.923, 19.132], [3.692, 0.406, 24.552], [5.982, 9.272, 20.292], [10.067, 7.464, 20.624], [6.092, 4.624, 14.107], [7.72, 2.07, 18.965], [7.505, 0.411, 23.03], [7.427, 5.616, 18.909], [8.616, 5.661, 22.743], [6.131, 7.404, 24.492], [8.835, 0.294, 18.422], [7.502, 3.911, 23.024], [4.843, 8.909, 16.402], [4.838, 2.158, 24.129], [7.517, 9.266, 18.914], [6.092, 2.164, 22.546], [8.63, 9.879, 14.214], [0.881, 7.41, 24.506], [6.092, 9.154, 22.539], [2.253, 3.907, 23.024], [2.254, 0.407, 23.025], [7.032, 0.428, 14.932], [4.075, 2.129, 15.156], [2.493, 1.276, 16.197], [0.921, 2.123, 16.526], [8.636, 8.239, 15.396], [4.544, 5.644, 18.935], [5.13, 0.277, 15.673], [2.85, 9.116, 16.2], [3.512, 3.82, 18.606], [6.77, 8.869, 15.54], [2.091, 2.512, 18.76], [9.891, 0.823, 13.316], [9.743, 5.23, 15.808], [4.786, 7.522, 20.658], [9.917, 5.697, 18.833], [1.2, 9.029, 17.045], [5.302, 6.254, 13.988], [4.824, 8.554, 18.323], [0.199, 1.925, 14.856], [0.201, 0.469, 17.366], [2.545, 7.997, 12.047], [2.075, 5.464, 18.837], [10.429, 8.893, 15.605], [7.96, 0.553, 16.552], [1.8, 3.904, 16.405], [8.462, 4.169, 13.735]]}, "structure_after_r2SCAN": {"cell_angstrom": [10.5, 10.5, 30.0], "elements": "Si O O O O O O Si O Si O O Si O Si Si O O O O O O O Si O Si Si Si O Si O O Si O Si O O O Si Si O O O O O O Si Si O O O O O O Si Si O O O O O Si Si O O O O Si O Si O Si Hf O O Hf O O Hf Hf Hf O O Hf O O Hf O O O O O O Hf Hf O O Hf O O O O O O O O Hf O O Hf O O Hf Hf O O Hf O O O O O O Hf O Hf O O O Hf O O O Hf Hf Hf Hf O O O O O Hf Hf Nb Lu O Nb Nb O O O Nb O O Lu O O O Nb Nb O O O O O O O O O", "tags": "11101010101011101001100101010110001111101001011000011100110100110100000121111222111222112121221211121112111222122122121122212111121221212121222211111111111111111111111111", "positions_angstrom": [[7.284, 2.825, 13.843], [1.609, 8.581, 9.668], [0.395, 5.096, 13.367], [4.388, 4.452, 6.327], [9.992, 6.662, 11.502], [7.135, 4.186, 6.26], [8.799, 6.936, 16.994], [8.097, 5.47, 6.635], [0.997, 1.852, 11.832], [2.338, 1.19, 6.071], [3.458, 1.926, 12.996], [5.652, 2.505, 7.704], [5.588, 7.329, 9.9], [6.977, 6.466, 10.153], [9.574, 4.939, 14.325], [0.326, 8.301, 8.696], [6.759, 2.597, 12.3], [5.387, 7.601, 8.305], [7.51, 8.94, 7.238], [6.312, 7.248, 12.909], [1.91, 5.512, 11.19], [2.685, 3.723, 8.039], [7.8, 0.941, 7.829], [10.501, 2.58, 10.744], [9.202, 10.196, 5.683], [2.669, 1.506, 11.704], [0.176, 9.542, 6.014], [0.413, 5.366, 11.789], [9.549, 5.746, 5.934], [1.822, 9.021, 11.22], [9.501, 8.326, 9.601], [5.148, 8.707, 6.043], [6.307, 1.23, 8.476], [0.181, 9.492, 7.628], [9.531, 8.16, 11.204], [3.876, 5.729, 12.918], [6.311, 9.903, 13.243], [4.271, 6.522, 10.415], [7.344, 5.115, 9.342], [5.132, 10.328, 6.299], [8.259, 1.371, 13.856], [1.743, 5.409, 6.099], [5.978, 4.854, 8.541], [7.687, 3.843, 10.228], [0.517, 6.892, 7.906], [3.094, 2.054, 10.165], [3.195, 6.399, 11.612], [0.481, 6.482, 6.332], [0.49, 7.967, 5.546], [2.345, 2.781, 5.614], [3.814, 0.568, 5.754], [5.769, 8.667, 10.811], [10.233, 4.127, 11.039], [9.063, 1.795, 11.011], [2.765, 4.144, 6.469], [6.256, 7.944, 6.974], [6.544, 1.429, 10.039], [8.725, 6.342, 14.197], [8.501, 5.274, 8.211], [2.581, 10.384, 11.471], [6.557, 0.323, 5.636], [7.849, 10.387, 6.567], [6.606, 8.726, 12.233], [8.184, 8.73, 11.79], [1.267, 0.123, 5.442], [0.697, 2.476, 9.311], [5.297, 0.058, 7.925], [2.272, 2.344, 8.784], [1.971, 1.234, 7.655], [5.749, 4.013, 7.15], [7.004, 6.656, 6.355], [7.503, 2.404, 10.921], [10.755, 1.45, 24.029], [4.637, 2.831, 17.204], [7.889, 3.258, 20.783], [1.31, 4.94, 20.371], [7.902, 6.634, 20.723], [4.357, 3.199, 24.455], [2.914, 6.698, 22.934], [5.505, 4.947, 24.022], [1.1, 4.49, 17.013], [2.516, 8.206, 18.752], [5.006, 6.618, 15.526], [10.753, 4.95, 24.037], [6.755, 4.948, 22.437], [6.797, -0.303, 24.403], [6.82, 1.298, 20.364], [2.728, 3.266, 20.818], [9.605, 6.701, 24.464], [5.594, -0.183, 19.949], [9.608, -0.294, 24.463], [2.553, -0.32, 20.84], [9.606, 3.198, 24.459], [5.504, 8.445, 24.027], [1.259, 8.576, 20.282], [1.504, 8.443, 22.452], [0.249, 9.167, 11.797], [9.153, 6.718, 19.069], [2.694, 6.589, 20.784], [1.548, 3.201, 24.402], [10.686, 3.087, 20.396], [6.392, 2.007, 14.976], [1.586, 6.448, 16.837], [4.032, 8.446, 22.64], [10.497, 8.276, 18.536], [10.672, -0.063, 19.97], [3.979, 6.698, 19.215], [9.284, 1.451, 22.64], [1.548, -0.3, 24.402], [8.17, 6.7, 22.93], [10.573, 2.664, 17.594], [4.357, 6.698, 24.454], [10.756, 8.449, 24.039], [6.574, 4.98, 20.3], [9.283, 8.452, 22.653], [4.029, 4.948, 22.638], [1.572, 1.41, 20.351], [1.511, 1.449, 22.446], [5.43, 2.808, 20.002], [7.957, -0.351, 20.877], [1.503, 4.952, 22.45], [4.036, 1.447, 22.645], [6.798, 3.204, 24.402], [9.213, 3.281, 19.07], [4.357, -0.304, 24.458], [6.538, 8.618, 20.262], [10.666, 6.749, 20.531], [6.224, 4.281, 14.106], [8.309, 1.436, 18.91], [8.171, -0.299, 22.935], [7.936, 4.906, 18.817], [9.282, 4.951, 22.649], [6.797, 6.694, 24.398], [9.271, -0.387, 18.435], [8.168, 3.201, 22.93], [5.092, 8.548, 16.408], [5.504, 1.448, 24.034], [8.013, 8.553, 18.88], [6.758, 1.454, 22.452], [8.829, 9.469, 14.249], [1.547, 6.7, 24.412], [6.758, 8.444, 22.445], [2.919, 3.198, 22.929], [2.92, -0.303, 22.931], [7.232, 0.064, 15.045], [4.198, 1.928, 15.211], [2.844, 0.624, 16.065], [1.255, 1.407, 16.408], [8.815, 7.8, 15.405], [5.045, 5.01, 18.927], [5.407, -0.054, 15.839], [3.115, 8.552, 16.104], [3.976, 3.206, 18.814], [6.97, 8.451, 15.561], [2.559, 1.859, 18.652], [9.96, 0.42, 13.215], [10.081, 4.714, 15.796], [5.402, 6.865, 20.584], [10.453, 5.033, 18.72], [1.49, 8.277, 16.94], [5.466, 5.929, 13.927], [5.25, 8.051, 18.288], [0.473, 1.221, 14.767], [0.547, -0.174, 17.305], [2.615, 7.866, 12.006], [2.577, 4.787, 18.676], [10.666, 8.297, 15.558], [8.262, -0.003, 16.617], [2.213, 3.186, 16.001], [8.641, 3.759, 13.792]]}, "run_times": ["melt and quench of 2 cells with the learned potential PET-MAD, 64 runs (170 atoms): 2,197 to 5,024 s each on 4 vCPUs (AMD EPYC, Intel Xeon).", "r²SCAN relaxation, 128 runs (170 atoms): 110 to 1,292 s each on 16 vCPUs (AMD EPYC, Intel Xeon).", "HSE06 single point, 4 runs (170 atoms): 473 to 808 s each on 16 vCPUs (AMD EPYC, Intel Xeon)."]}